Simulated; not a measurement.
{"formula": "YPaS4", "space_group": "C2/m", "property": "lattice thermal conductivity", "of": {"temperature_K": 600}, "method": {"name": "the phonons' Boltzmann equation with three-phonon, four-phonon and isotope scattering, and wave-like tunnelling between branches, on forces from r²SCAN+rVV10", "program": "The DFT code, phono3py 4.13 and FourPhonon 1.3, with our own scripts for the force constants", "known_error": "In our test of r²SCAN+rVV10 near 300 K on 14 crystals of layers or chains, and none of molecules, it was typically a factor of 1.4 from the measured value, and mostly too high."}, "notes": ["The crystal is taken as perfectly ordered, and any mixing of its elements on one kind of site, as in a solid solution, would usually lower the conductivity, and greatly if their masses differ widely.", "The conductivity is a mean over directions, for the perfect lattice as it is at 0 K, whether or not that survives to this temperature.", "The force constants were fitted to the forces in 244 randomly displaced supercells, with Born charges found by perturbation theory with r²SCAN.", "Across weak bonds the value is the least sure: in three layered crystals, other random supercells moved it by 11 to 24%, and the ratio of the best direction to the worst by up to 37%.", "The strongest bonds set the cubic forces' share, which says little of a loosely held atom.", "The carriers' medians are weighted by the heat that each mode carries, and that of the free path needn't be the product of the other two. These medians follow whichever modes still carry the heat, so more scattering can raise them.", "The carriers' speed along a direction is only its part that way, and the figures that name no direction are of the mean.", "Branches are counted from the lowest at each wavevector.", "The phonons' mesh has 2,090 wavevectors, and a listed mode's share of the heat is that of all its equivalent wavevectors together. The modes nearest Γ also stand for the longer waves that the mesh misses, so their shares, and those of the lowest frequencies, depend on the mesh. The four-phonon rates are sampled at random, so the lifetime and share of a mode that is scattered mostly that way can be far off.", "Tunnelling between branches is in the conductivity, and is left out of the shares of the heat and of the medians.", "An element's sites are numbered in the order in which the structure lists them.", "Pa is taken as one isotope, and the defects that radioactive decay leaves in a real crystal, which lower its conductivity, are left out.", "Wavevectors q are in the reciprocal axes of the conventional cell.", "The vibrations are calculated without spin–orbit coupling, which can shift them with such heavy atoms.", "The remaining notes are on the crystal's structure and ground state.", "Few compounds of Pa have been made, so a missing competing phase is likelier than usual.", "The gap in r²SCAN+rVV10 is typically 20 to 30% too narrow, by our tests.", "With spin–orbit coupling a gap in r²SCAN+rVV10 is usually too narrow, so it needn't be nearer the real one than the gap without."], "structure": {"cell": {"a": 13.588, "b": 4.046, "c": 6.868, "beta": 121.12}, "sites": [["Y", "2a", 0, 0, 0], ["Pa", "2d", 0, 0.5, 0.5], ["S", "4i", 0.1202, 0, 0.7772], ["S", "4i", 0.3824, 0, 0.7013]], "relaxed_in": "r²SCAN+rVV10", "starting_structure": "a calculated one from the Alexandria database"}, "values": {"conductivity_W_per_m_K": 3.7, "conductivity_by_axis_W_per_m_K": {"a": 1.8, "b": 5.9, "c": 4.4}, "principal_conductivities_W_per_m_K": [0.83, 4.4, 5.9], "isotopically_pure_conductivity_W_per_m_K": 3.7, "conductivity_in_100_nm_grains_W_per_m_K": 2.5, "conductivity_by_axis_within_one_100_nm_grain_W_per_m_K": {"a": 1.3, "b": 4.0, "c": 2.9}, "frequency_below_which_heat_is_carried_in_100_nm_grains_cm-1": {"50%": 62, "90%": 134}, "percent_of_heat_by_the_lowest_three_branches_in_100_nm_grains": 56, "lattice_thermal_diffusivity_mm2_per_s": 2.5, "isochoric_heat_capacity_MJ_per_m3_K": 1.5, "heat_carriers": {"median_free_path_nm": 26, "median_speed_km_per_s": 2.7, "median_lifetime_ps": 10, "percent_of_heat_capacity_that_carries_half_the_heat": 1.5}, "heat_carriers_along_the_best_direction": {"median_speed_km_per_s": 2.5, "median_lifetime_ps": 6.8, "percent_of_heat_capacity_that_carries_half_the_heat": 0.96}, "heat_carriers_along_the_worst_direction": {"median_speed_km_per_s": 1.4, "median_lifetime_ps": 17, "percent_of_heat_capacity_that_carries_half_the_heat": 0.37}, "frequency_below_which_heat_is_carried_cm-1": {"50%": 42, "90%": 124}, "percent_of_heat_by_frequency_cm-1": {"0 to 20": 11, "20 to 40": 37, "40 to 60": 13, "60 to 80": 12, "80 to 100": 8, "100 to 120": 7, "120 to 140": 5, "140 to 160": 2, "over 160": 4}, "percent_of_heat_by_branch": {"1": 13, "2": 21, "3": 33, "4": 19, "5": 8, "6": 2, "7 to 18": 4}, "modes_that_carry_the_most_heat": [{"branch": 3, "at": "q = (0, 1/19, 0)", "equivalent_wavevectors": 2, "frequency_cm-1": 21, "speed_km_per_s": 4.9, "lifetime_ps": 130, "percent_of_heat": 3.4}, {"branch": 3, "at": "q = (1/5, 1/19, 0)", "equivalent_wavevectors": 4, "frequency_cm-1": 23, "speed_km_per_s": 4.5, "lifetime_ps": 68, "percent_of_heat": 3.0}, {"branch": 3, "at": "q = (1/55, 0, 1/11)", "equivalent_wavevectors": 2, "frequency_cm-1": 21, "speed_km_per_s": 4.6, "lifetime_ps": 79, "percent_of_heat": 2.3}, {"branch": 3, "at": "q = (2/11, 1/19, −1/11)", "equivalent_wavevectors": 4, "frequency_cm-1": 30, "speed_km_per_s": 4.7, "lifetime_ps": 37, "percent_of_heat": 1.8}, {"branch": 3, "at": "q = (2/11, 0, −1/11)", "equivalent_wavevectors": 2, "frequency_cm-1": 22, "speed_km_per_s": 4.7, "lifetime_ps": 60, "percent_of_heat": 1.7}, {"branch": 3, "at": "q = (1/55, 1/19, 1/11)", "equivalent_wavevectors": 4, "frequency_cm-1": 30, "speed_km_per_s": 4.7, "lifetime_ps": 34, "percent_of_heat": 1.6}, {"branch": 2, "at": "q = (1/55, 1/19, 1/11)", "equivalent_wavevectors": 4, "frequency_cm-1": 18, "speed_km_per_s": 2.9, "lifetime_ps": 84, "percent_of_heat": 1.5}, {"branch": 2, "at": "q = (2/11, 1/19, −1/11)", "equivalent_wavevectors": 4, "frequency_cm-1": 19, "speed_km_per_s": 2.9, "lifetime_ps": 66, "percent_of_heat": 1.2}], "heat_capacity_weighted_anharmonic_linewidth_percent_of_frequency": 3.3, "that_linewidth_without_four_phonon_scattering_percent": 1.7, "cubic_forces_at_classical_thermal_displacements_percent_of_harmonic": 25, "four_phonon_percent_of_heat_carrying_phonons_scattering": 19, "tunnelling_percent_of_conductivity": 3}, "ground_state": {"method": "r²SCAN+rVV10", "program": "dft", "energy_above_hull_meV_per_atom": 53, "magnetic_order": "none"}, "notes_on_the_results": {"notes": ["The direction of the lowest principal value lies along the normal to b and c.", "The conductivity would be 35% higher without four-phonon scattering, and 2% lower in the relaxation-time approximation.", "Our own correction for the longest sound waves, which phono3py's mesh samples poorly, gives 9% of the conductivity.", "The grains' walls are taken to scatter every phonon. The conductivity in grains includes 0.11 W/(m K) of tunnelling, which was calculated again with the walls' scattering added to the modes' widths. The values by axis within one grain include tunnelling.", "By the fitted force constants, the lowest optical mode at Γ is 56 cm⁻¹, with 49% of its kinetic energy on Y, 29% on Pa and 22% on S (15% on S2); and the lowest mode of the waves that double the cell, at the zone-boundary point q = (1, 0, 0), is 17 cm⁻¹, moving the atoms mostly along c, with 51% of its kinetic energy on Pa, 28% on S (16% on S2 and 13% on S1) and 20% on Y. Under 40 cm⁻¹ the fit can be off by tens of cm⁻¹, and can hide a weak instability. A mode can be low because its atoms are heavy, so these shares needn't show which atom is held most loosely.", "A separate calculation of its harmonic spectrum, by frozen waves, found no imaginary mode at its own wavevectors."]}, "run_times": {"this_property": ["Drawing of randomly displaced supercells: 1 s on 4 vCPUs (Intel Xeon).", "r²SCAN+rVV10 single point, 100 runs: from 5 s (30 atoms, 8 k-points) to 49 s (30 atoms, 32 k-points) on 16 vCPUs, summing to 21 min.", "r²SCAN+rVV10 single point, 148 runs: from 12 s (18 atoms, 12 k-points) to 62 s (24 atoms, 12 k-points) on 4 vCPUs (Intel Xeon), summing to 61 min.", "r²SCAN DFPT permittivity and Born charges with their ground state (6 atoms, 96 k-points, 384-point k-mesh for the field's response in a reduced basis, 896-point k-mesh for the sum of the electric susceptibility): 95 s on 16 vCPUs (Intel Xeon).", "phono3py and FourPhonon, phonon Boltzmann transport with three-phonon scattering and randomly sampled four-phonon processes, after a fit of force constants to given forces (6 atoms, 2,090 three-phonon q-points): 4.8 min on 16 vCPUs (AMD EPYC).", "Together these used 11 vCPU-hours."]}}